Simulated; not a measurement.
{"conductor": "TiN (rock salt)", "space_group": "Fm-3m (225)", "shape": "a free-standing (111) film with both faces ending in Ti", "atoms_in_the_bare_cut's_repeat": "Ti13N12", "nominal_thickness_nm_at_r²SCAN's_lattice": 3.06, "series": ["The (111) films of TiN (rock salt) with both faces ending in Ti", "Conductors' bare films of about 3 nm in thickness"], "about": "The ballistic conductance counts the channels that are open along the current, with the atoms at rest. It's the most that this perfect periodic structure could pass, with ideal contacts, and isn't a resistivity: a real line conducts far less once it's longer than a mean free path, and roughness can scatter its surface's states most.", "method": "Plane-wave PAW DFT in VASP, in r²SCAN, PBEsol and RPBE, at 450 eV, with the datasets N and Ti_pv, about 15 Å of vacuum and no dipole correction. The structure is r²SCAN's, and in PBEsol and RPBE it's scaled evenly to that method's own bulk volume, without being relaxed again. The self-consistent run, which gives the work function, has a Gaussian smearing of 0.06 eV, and k-points that span 60 Å or more. In its fixed potential we took the bands and their slopes at 91 k-points in r²SCAN. Our own script then continued each level linearly across its cell of that mesh, found the chemical potential at 300 K, and averaged the number of open channels over the electrons' energies. The bulk's values are calculated likewise, along the same direction. The nominal thickness is that of a layer that holds the conductor's atoms at the bulk's mean volume for an atom. The excess energy is at 0 K, over as much of the bulk crystal as its atoms make, with the rest as Ti metal. That is a lower bound, as the conductor may form a richer compound before it can stand beside that element. 1 fΩ m² is 10⁻¹⁵ Ω m², and one quantum is 77.5 µS.", "structure_found_by": "It's a flat cut through the crystal. It keeps r²SCAN's bulk lattice along its plane, in the shortest repeat. PBEsol relaxed all its atoms, both as cut and from a shaken start with no symmetry. The shaken one ended no lower, to within 8 meV, so r²SCAN then relaxed the other. Longer repeats and other packings weren't searched, so it needn't be the lowest form, and a real film might reconstruct or break up. r²SCAN's relaxation has 0.1 eV of smearing, and k-points that span 40 Å or more. With those it also tried a start with parallel moments and one with mixed signs. The cell is 0.128 eV lower with moments, so it was relaxed again with them, and the other methods start from those. Each method's final run also started from larger moments, whose state is taken, with no further relaxation, if it's over 3 meV lower. Another magnetic order may be lower still.", "tests": "Our sums gave free electrons' exact conductance within 1% in one, two and three dimensions, but they can miscount at a node or a small gap, usually upwards, unless the mesh there is very fine. Several metals' bulk conductances are within about 1% of those that a second code, our DFT code, gave by another method, and CoSi's and CuAl2's within 3%. A finer mesh moved most tested bulks' by at most about 1%. In seven films, of Cu, Ru, Mo, NiAl, MoP, CoSi and NbAs, a cutoff of 600 eV, 5 Å more vacuum, denser k-points or a finer mesh for the bands moved r²SCAN's conductance by at most 1.1%, its excess energy by 0.4% and its work function by 0.03 eV (0.7%). ", "lab_check": "The conductance hasn't been checked against measurements. The work functions missed our check, on 24 clean faces of ten elements, in films of 1.5 nm or more, against Derry, Kern and Worth's recommended values (as arXiv:1902.07811 quotes them). On average r²SCAN's were 0.28 eV (5.9%) off, PBEsol's 0.20 eV (4.2%) and RPBE's 0.41 eV (8.7%), mostly too low, where our mark was 5%. Their changes between faces were 38 to 43% off, against a mark of 35%, though about 89% had the right sign.", "doubts": ["Some of these results are doubtful; see the notes after them."], "results": {"r²SCAN": {"ballistic_conductance_along": {"[10-1]": {"in_quanta_of_2e2_over_h_per_nm_of_width": 27.7, "per_area_of_the_cross_section_per_fOhm_m2": 0.702, "the_bulk's_per_fOhm_m2": 1.26, "over_the_bulk's": 0.559, "quanta_with_the_chemical_potential_shifted_by_eV": {"-0.2": 25.9, "-0.1": 27.3, "+0.1": 29.5, "+0.2": 31.0}, "percent_in_the_up_spin": 49, "conductivity_over_the_bulk's_if_all_states_had_one_lifetime": 0.352}, "[1-21]": {"in_quanta_of_2e2_over_h_per_nm_of_width": 27.1, "per_area_of_the_cross_section_per_fOhm_m2": 0.688, "the_bulk's_per_fOhm_m2": 1.28, "over_the_bulk's": 0.537, "quanta_with_the_chemical_potential_shifted_by_eV": {"-0.2": 25.3, "-0.1": 26.7, "+0.1": 29.0, "+0.2": 30.5}, "percent_in_the_up_spin": 48, "conductivity_over_the_bulk's_if_all_states_had_one_lifetime": 0.352}}, "density_of_states_at_the_chemical_potential_per_eV_and_atom_of_the_conductor": 0.419, "the_bulk's_density_of_states": 0.409, "work_function_eV": 4.49, "excess_energy_eV_per_atom": 0.071, "excess_energy_per_nominal_surface_J_m2": 1.84, "moments_in_the_atoms'_spheres_muB": {"least": -0.12, "most": 0.48, "sum": 0.74}}, "PBEsol": {"lengths_scaled_by": 0.9933, "ballistic_conductance_along": {"[10-1]": {"in_quanta_of_2e2_over_h_per_nm_of_width": 28.0, "per_area_of_the_cross_section_per_fOhm_m2": 0.715, "the_bulk's_per_fOhm_m2": 1.27, "over_the_bulk's": 0.564, "quanta_with_the_chemical_potential_shifted_by_eV": {"-0.2": 27.2, "-0.1": 27.4, "+0.1": 29.7, "+0.2": 31.7}, "percent_in_the_up_spin": 48, "conductivity_over_the_bulk's_if_all_states_had_one_lifetime": 0.349}, "[1-21]": {"in_quanta_of_2e2_over_h_per_nm_of_width": 27.4, "per_area_of_the_cross_section_per_fOhm_m2": 0.699, "the_bulk's_per_fOhm_m2": 1.3, "over_the_bulk's": 0.54, "quanta_with_the_chemical_potential_shifted_by_eV": {"-0.2": 26.7, "-0.1": 26.9, "+0.1": 29.3, "+0.2": 31.0}, "percent_in_the_up_spin": 48, "conductivity_over_the_bulk's_if_all_states_had_one_lifetime": 0.349}}, "density_of_states_at_the_chemical_potential_per_eV_and_atom_of_the_conductor": 0.423, "the_bulk's_density_of_states": 0.404, "work_function_eV": 4.59, "excess_energy_eV_per_atom": 0.07, "excess_energy_per_nominal_surface_J_m2": 1.83, "moments_in_the_atoms'_spheres_muB": {"least": -0.06, "most": 0.4, "sum": 0.66}}, "RPBE": {"lengths_scaled_by": 1.0095, "ballistic_conductance_along": {"[10-1]": {"in_quanta_of_2e2_over_h_per_nm_of_width": 27.6, "per_area_of_the_cross_section_per_fOhm_m2": 0.694, "the_bulk's_per_fOhm_m2": 1.23, "over_the_bulk's": 0.564, "quanta_with_the_chemical_potential_shifted_by_eV": {"-0.2": 25.8, "-0.1": 27.2, "+0.1": 29.7, "+0.2": 30.9}, "percent_in_the_up_spin": 49, "conductivity_over_the_bulk's_if_all_states_had_one_lifetime": 0.354}, "[1-21]": {"in_quanta_of_2e2_over_h_per_nm_of_width": 27.2, "per_area_of_the_cross_section_per_fOhm_m2": 0.683, "the_bulk's_per_fOhm_m2": 1.26, "over_the_bulk's": 0.543, "quanta_with_the_chemical_potential_shifted_by_eV": {"-0.2": 25.2, "-0.1": 26.7, "+0.1": 29.4, "+0.2": 30.3}, "percent_in_the_up_spin": 48, "conductivity_over_the_bulk's_if_all_states_had_one_lifetime": 0.354}}, "density_of_states_at_the_chemical_potential_per_eV_and_atom_of_the_conductor": 0.456, "the_bulk's_density_of_states": 0.44, "work_function_eV": 4.34, "excess_energy_eV_per_atom": 0.061, "excess_energy_per_nominal_surface_J_m2": 1.54, "moments_in_the_atoms'_spheres_muB": {"least": -0.08, "most": 0.43, "sum": 0.7}}}, "agreement_on_the_conductance_per_area": {"[10-1]": {"range_across_methods_as_percent_of_their_mean": 3, "it_is": "below the bulk's in every method"}, "[1-21]": {"range_across_methods_as_percent_of_their_mean": 2, "it_is": "below the bulk's in every method"}}, "inside_the_film": {"about": "In r²SCAN. The shares of the conductance along [10-1] weigh each state by its projections on the atoms' spheres, which favour d orbitals.", "layers": 25, "spacings_of_the_top_layers_in_the_bulk_and_here_A": [[1.222, 1.125], [1.222, 1.221], [1.222, 1.249]], "percent_of_the_conductance_by_layer_from_the_top": [["Ti", 7.8], ["N", 0.4], ["Ti", 3.8], ["N", 0.7], ["Ti", 7.9], ["N", 0.9], ["Ti", 6.6], ["N", 1.0], ["Ti", 8.0], ["N", 0.9], ["Ti", 7.1], ["N", 1.0], ["Ti", 7.7], ["N", 1.0], ["Ti", 7.1], ["N", 0.9], ["Ti", 8.0], ["N", 1.0], ["Ti", 6.6], ["N", 0.9], ["Ti", 7.9], ["N", 0.7], ["Ti", 3.8], ["N", 0.4], ["Ti", 7.8]], "surface_states": {"about": "States with over three quarters of their weight within 5 Å of the outermost atoms. We haven't tested which of them are topological.", "percent_of_the_conductance": 8, "percent_of_the_atoms_that_lie_there": 40}}, "structure_in_r²SCAN": {"repeat_A": [[2.9943, 0.0, 0.0], [1.4972, 2.5932, 0.0]], "currents'_directions": {"[10-1]": [1.0, 0.0, 0.0], "[1-21]": [0.0, -1.0, 0.0]}, "atoms_A": [["Ti", 0.0, 0.0, 7.525], ["N", 1.497, 0.864, 8.65], ["Ti", 2.994, 1.729, 9.872], ["N", 0.0, 0.0, 11.12], ["Ti", 1.497, 0.864, 12.37], ["N", 2.994, 1.729, 13.568], ["Ti", 0.0, 0.0, 14.785], ["N", 1.497, 0.864, 16.027], ["Ti", 2.994, 1.729, 17.256], ["N", 0.0, 0.0, 18.473], ["Ti", 1.497, 0.864, 19.697], ["N", 2.994, 1.729, 20.925], ["Ti", 0.0, 0.0, 22.15], ["N", 1.497, 0.864, 23.375], ["Ti", 2.994, 1.729, 24.603], ["N", 0.0, 0.0, 25.827], ["Ti", 1.497, 0.864, 27.044], ["N", 2.994, 1.729, 28.273], ["Ti", 0.0, 0.0, 29.515], ["N", 1.497, 0.864, 30.732], ["Ti", 2.994, 1.729, 31.93], ["N", 0.0, 0.0, 33.18], ["Ti", 1.497, 0.864, 34.428], ["N", 2.994, 1.729, 35.65], ["Ti", 0.0, 0.0, 36.775]], "their_moments_muB": [0.48, -0.01, -0.11, 0.0, 0.03, 0.0, -0.01, 0.0, 0.0, 0.0, 0.0, 0.0, 0.0, 0.0, 0.0, 0.0, 0.0, 0.0, -0.01, 0.0, 0.03, 0.0, -0.11, -0.01, 0.48]}, "notes_on_the_results": {"doubts": ["It has moments in r²SCAN, unlike the bulk in these runs. r²SCAN tends to overestimate a metal's moments, so they may be too large or spurious."]}, "run_times": ["r²SCAN relaxation of a bulk crystal, in VASP, 4 runs (2 atoms): 19 to 41 s each on 16 vCPUs (AMD EPYC, Intel Xeon).", "r²SCAN bands of a bulk crystal, in VASP (2 atoms): 343 s on 16 vCPUs (Intel Xeon).", "PBEsol relaxation of a bulk crystal, in VASP, 4 runs (2 atoms): 11 to 24 s each on 16 vCPUs (AMD EPYC, Intel Xeon).", "PBEsol bands of a bulk crystal, in VASP (2 atoms): 87 s on 16 vCPUs (Intel Xeon).", "RPBE relaxation of a bulk crystal, in VASP, 4 runs (2 atoms): 8 to 22 s each on 16 vCPUs (AMD EPYC, Intel Xeon).", "RPBE bands of a bulk crystal, in VASP (2 atoms): 105 s on 16 vCPUs (Intel Xeon).", "PBEsol relaxation of a film, in VASP, 2 runs (25 atoms): 1,565 to 3,916 s each on 16 vCPUs (AMD EPYC).", "r²SCAN relaxation of a film, in VASP, 2 runs (25 atoms): 4,076 to 4,154 s each on 16 vCPUs (AMD EPYC).", "r²SCAN single point of a film, in VASP, 3 runs (25 atoms): 3,849 to 19,321 s each on 16 vCPUs (AMD EPYC, Intel Xeon).", "r²SCAN bands of a film, in VASP (25 atoms): 8,372 s on 16 vCPUs (AMD EPYC).", "r²SCAN single point of a bulk crystal, in VASP, 2 runs (2 atoms): 26 to 90 s each on 16 vCPUs (AMD EPYC, Intel Xeon).", "PBEsol bands of a film, in VASP (25 atoms): 3,062 s on 16 vCPUs (AMD EPYC).", "PBEsol single point of a film, in VASP (25 atoms): 8,714 s on 16 vCPUs (AMD EPYC).", "PBEsol single point of a bulk crystal, in VASP, 2 runs (2 atoms): 15 to 23 s each on 16 vCPUs (AMD EPYC, Intel Xeon).", "RPBE bands of a film, in VASP (25 atoms): 5,287 s on 16 vCPUs (AMD EPYC).", "RPBE single point of a film, in VASP (25 atoms): 3,369 s on 16 vCPUs (AMD EPYC).", "RPBE single point of a bulk crystal, in VASP, 2 runs (2 atoms): 20 to 29 s each on 16 vCPUs (AMD EPYC)."]}